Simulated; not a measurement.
{"material": "GaN with Mg on 12.5% of the cation sites and Ti on 12.5% of the cation sites, stress-free", "wanted": "its permittivity, stiffness and piezoelectric constants", "series": ["GaN with n Mg on cation sites and n Ti on cation sites, in a cell of 48 formula units, stress-free: the number n changes", "GaN with 6 X on cation sites and 6 Ti on cation sites, in a cell of 48 formula units, stress-free: the element X changes", "GaN with 6 Mg on cation sites and 6 X on cation sites, in a cell of 48 formula units, stress-free: the element X changes"], "method": "Plane-wave PAW DFT in our DFT code, at 0 K, in a neutral periodic cell of 48 formula units, Ga36Mg6Ti6N48, with a smooth cutoff centred at 570 eV (510 in HSE06). Structures were searched with the learned potential PET-MAD, and relaxed on the forces of r²SCAN+rVV10. The cations are in one fixed quasi-random arrangement. The cell's a and c are relaxed, and it keeps its hexagonal shape. Values in r²SCAN, PBEsol, LDA and HSE06 are each relaxed again in that functional, on its own lattice. Gaps are between the last filled and the first empty level on four k-points that include Γ, after a search for lower electronic states. Optical permittivities and Born charges are by perturbation theory, on k-points that our DFT code refines. The ions' harmonic response, the stiffness and the Berry phases are by finite differences on a shifted 2×2×2 k-mesh, and in HSE06 on those four points.", "definitions": "Permittivities are relative and at fixed strain, stiffnesses are at fixed field, and piezoelectric constants are the proper ones. All are those of one domain, with no part from moving walls, hopping defects or a change of phase. Axis 3 is c, from a cation to the anion that it bonds along c, and the tensors are averaged about it. d33f = e33/C33 and e31f = e31 − e33·C13/C33 are a clamped film's, kt² = e33²/(e33² + ε₀·ε33·C33), and the sound speed is the longitudinal one at open circuit. The effective polar frequency is that at which one vibration with all the Born charges' strength would give the ions' part of the permittivity. The shifts are means along axis 3, for a field or a strain along it, and linearity is tested only there. Coordinations are Hoppe's effective ones.", "known_errors": ["Mean errors of r²SCAN+rVV10 against measurements at room temperature, with marks that were set beforehand: undoped wurtzites' stiffness, 5% on 15 values (mark 10%); undoped wurtzites' piezoelectric constants, 17% on 6 values (mark 20%); undoped wurtzites' static permittivity, 8% on 5 values (mark 15%); d33 in wurtzite alloys other than AlScN, 57% on 4 values (mark 30%), which misses; their gain in d33, 37% on 6 changes with doping (mark 50%); wurtzites' optical permittivity, 12% on 11 values (mark 10%) and 37% on 5 changes with doping (mark 50%), which misses.", "For GaN alone, the sizes were off by these amounts: static permittivity +0 to +1% (2 values); stiffness −2 to +5% (5 values); optical permittivity +1% (1 value).", "Most alloys' measured values are films' or resonators', and laboratories differ by up to about half, so that error may not all be the method's. Strained films, GaN's piezoelectric constants and hosts other than AlN, GaN and ZnO weren't checked against measurements.", "Against denser k-meshes, in three alloys, the semilocal permittivities, stiffnesses and e33 moved by 0.2% at most, and the shears' e by under 2%.", "In 8 polar cells VASP, along our DFT code's patterns of shifts, differed on average by 12.6% in the ions' part of ε33, 1.2% in e33 and 0.3% in C33.", "In 12 nitride alloys, the standard deviation between two or three quasi-random arrangements was 0 to 8% in e33, 1 to 12% in d33f and 0 to 5% in ε33."], "phases": {"wurtzite": {"static_permittivity_33": {"r²SCAN+rVV10": 12.26, "r²SCAN": 12.35, "PBEsol": 13.15, "LDA": 12.71, "HSE06": 11.98}, "static_permittivity_11": {"r²SCAN+rVV10": 10.52, "r²SCAN": 10.6, "PBEsol": 11.21, "LDA": 10.85, "HSE06": 10.26}, "optical_permittivity_33": {"r²SCAN+rVV10": 5.96, "r²SCAN": 5.94, "PBEsol": 6.54, "LDA": 6.41, "HSE06": 5.52}, "optical_permittivity_11": {"r²SCAN+rVV10": 5.7, "r²SCAN": 5.68, "PBEsol": 6.21, "LDA": 6.09, "HSE06": 5.32}, "e33_C_per_m2": {"r²SCAN+rVV10": 1.11, "r²SCAN": 1.03, "PBEsol": 1.1, "LDA": 1.18, "HSE06": 1.04}, "e31_C_per_m2": {"r²SCAN+rVV10": -0.44, "r²SCAN": -0.41, "PBEsol": -0.45, "LDA": -0.49, "HSE06": -0.4}, "e15_C_per_m2": {"r²SCAN+rVV10": -0.24, "r²SCAN": -0.22, "PBEsol": -0.24, "LDA": -0.26, "HSE06": -0.22}, "d33_pm_per_V": {"r²SCAN+rVV10": 5.1, "r²SCAN": 4.7, "PBEsol": 5.4, "LDA": 5.6, "HSE06": 4.7}, "d31_pm_per_V": {"r²SCAN+rVV10": -2.2, "r²SCAN": -2.0, "PBEsol": -2.4, "LDA": -2.5, "HSE06": -2.0}, "d15_pm_per_V": {"r²SCAN+rVV10": -2.9, "r²SCAN": -2.5, "PBEsol": -3.0, "LDA": -3.2, "HSE06": -2.5}, "d33f_pm_per_V": {"r²SCAN+rVV10": 3.58, "r²SCAN": 3.35, "PBEsol": 3.75, "LDA": 3.81, "HSE06": 3.35}, "e31f_C_per_m2": {"r²SCAN+rVV10": -0.83, "r²SCAN": -0.76, "PBEsol": -0.83, "LDA": -0.91, "HSE06": -0.76}, "thickness_coupling_kt2_percent": {"r²SCAN+rVV10": 3.5, "r²SCAN": 3.1, "PBEsol": 3.4, "LDA": 3.9, "HSE06": 3.2}, "C33_GPa": {"r²SCAN+rVV10": 310, "r²SCAN": 309, "PBEsol": 292, "LDA": 311, "HSE06": 311}, "C11_GPa": {"r²SCAN+rVV10": 316, "r²SCAN": 314, "PBEsol": 297, "LDA": 316, "HSE06": 320}, "C12_GPa": {"r²SCAN+rVV10": 135, "r²SCAN": 131, "PBEsol": 128, "LDA": 139, "HSE06": 132}, "C13_GPa": {"r²SCAN+rVV10": 108, "r²SCAN": 105, "PBEsol": 104, "LDA": 112, "HSE06": 106}, "C44_GPa": {"r²SCAN+rVV10": 84, "r²SCAN": 85, "PBEsol": 78, "LDA": 82, "HSE06": 88}, "sound_speed_along_c_km_per_s": {"r²SCAN+rVV10": 7.73, "r²SCAN": 7.71, "PBEsol": 7.51, "LDA": 7.65, "HSE06": 7.74}, "gap_eV": {"r²SCAN+rVV10": 1.81, "r²SCAN": 1.82, "PBEsol": 1.53, "LDA": 1.48, "HSE06": 2.8}, "lattice_constants_A": {"r²SCAN+rVV10": [3.218, 5.171], "r²SCAN": [3.225, 5.183], "PBEsol": [3.223, 5.179], "LDA": [3.193, 5.132], "HSE06": [3.224, 5.175]}, "what_explains_them_in_r²SCAN+rVV10": {"c_over_a": 1.607, "mean_u": 0.3802, "least_and_most_buckling_of_a_column_A": [0.53, 0.68], "volume_per_cation_site_A3": 23.19, "density_g_per_cm3": 5.393, "by_element": {"Ga": {"coordination": 3.9, "bond_A": 1.946, "bader_charge_e": 1.66, "born_charge_11_33_e": [2.7, 2.82], "shift_against_N_pm_per_MV_per_cm": 0.28, "shift_against_N_pm_per_percent_of_strain": 0.85}, "Ti": {"coordination": 3.9, "bond_A": 1.926, "bader_charge_e": 2.04, "born_charge_11_33_e": [3.47, 3.81], "shift_against_N_pm_per_MV_per_cm": 0.27, "shift_against_N_pm_per_percent_of_strain": 1.66}, "Mg": {"coordination": 4.0, "bond_A": 2.048, "bader_charge_e": 1.7, "born_charge_11_33_e": [1.89, 2.1], "shift_against_N_pm_per_MV_per_cm": 0.29, "shift_against_N_pm_per_percent_of_strain": 1.31}, "N": {"coordination": 3.9, "bond_A": 1.953, "bader_charge_e": -1.71, "born_charge_11_33_e": [-2.69, -2.86]}}, "largest_shear_stress_that_the_held_shape_leaves_GPa": 0.2, "effective_polar_frequency_11_33_per_cm": [543, 503], "ions'_part_of_the_permittivity_33": {"linear": 6.29, "between fields of ±1 MV/cm": 6.29}, "with_the_ions_clamped": {"e33_C_per_m2": -0.87, "C33_GPa": 413}, "ions'_part_of_e33_C_per_m2": {"linear": 1.98, "between strains of ±0.5%": 1.98}}}}, "changes": {"from": "GaN, stress-free", "the wurtzite phase's static permittivity along c": {"r²SCAN+rVV10": 1.72, "r²SCAN": 1.72, "PBEsol": 1.96, "LDA": 2.01, "HSE06": 1.7, "methods_agree_on_the_sign": "yes"}, "the wurtzite phase's e33, in C/m²": {"r²SCAN+rVV10": 0.32, "r²SCAN": 0.3, "PBEsol": 0.35, "LDA": 0.37, "HSE06": 0.27, "methods_agree_on_the_sign": "yes"}, "the wurtzite phase's d33 with its plane clamped, in pm/V": {"r²SCAN+rVV10": 1.62, "r²SCAN": 1.53, "PBEsol": 1.79, "LDA": 1.83, "HSE06": 1.43, "methods_agree_on_the_sign": "yes"}, "the wurtzite phase's thickness coupling kt², in %": {"r²SCAN+rVV10": 1.9, "r²SCAN": 1.7, "PBEsol": 1.9, "LDA": 2.2, "HSE06": 1.6, "methods_agree_on_the_sign": "yes"}, "the wurtzite phase's C33, in GPa": {"r²SCAN+rVV10": -94, "r²SCAN": -90, "PBEsol": -90, "LDA": -98, "HSE06": -90, "methods_agree_on_the_sign": "yes"}}, "r²SCAN+rVV10_structure_of_the_wurtzite_phase": {"cell_A": [[9.655, 0.0, 0.0], [0.0, 11.149, 0.0], [0.0, 0.0, 10.342]], "fractional_positions": {"Ga": "0.9974 0.9988 0.9993; 0.1669 0.2502 0.9996; 0.0025 0.1645 0.2520; 0.1646 0.4120 0.2523; 0.0007 0.9989 0.5028; 0.1669 0.2471 0.5045; 0.0007 0.1668 0.7495; 0.1636 0.4142 0.7473; 0.9999 0.4985 0.9970; 0.9980 0.6673 0.2543; 0.1668 0.9229 0.2544; 0.9989 0.5007 0.5046; 0.1603 0.7547 0.5046; 0.9977 0.6673 0.7473; 0.1676 0.9164 0.7478; 0.3321 0.1655 0.2530; 0.4996 0.4122 0.2538; 0.5004 0.2457 0.5064; 0.3309 0.4985 0.0004; 0.5027 0.7519 0.9930; 0.5011 0.9253 0.2538; 0.5046 0.7556 0.5029; 0.4986 0.9142 0.7515; 0.8344 0.2485 0.9966; 0.6662 0.1628 0.2528; 0.6669 0.9986 0.5032; 0.8338 0.2447 0.5034; 0.6655 0.1664 0.7472; 0.8328 0.4155 0.7490; 0.6677 0.4998 0.9948; 0.8323 0.7536 0.9961; 0.8324 0.9223 0.2534; 0.6693 0.4996 0.5046; 0.8358 0.7534 0.5027; 0.6695 0.6678 0.7477; 0.8348 0.9180 0.7513", "Ti": "0.1637 0.7500 0.9963; 0.5002 0.2528 0.9972; 0.3326 0.6679 0.2448; 0.3311 0.4991 0.4974; 0.8349 0.4141 0.2490; 0.6687 0.6680 0.2485", "Mg": "0.3357 0.9994 0.9944; 0.3336 0.0000 0.5020; 0.3346 0.1645 0.7477; 0.5010 0.4163 0.7452; 0.3335 0.6686 0.7471; 0.6665 0.9988 0.9958", "N": "0.9993 0.0007 0.1889; 0.1648 0.2506 0.1896; 0.9999 0.1660 0.4391; 0.1631 0.4181 0.4395; 0.9998 0.0017 0.6905; 0.1582 0.2531 0.6888; 0.0008 0.1664 0.9407; 0.1654 0.4181 0.9398; 0.9989 0.4996 0.1905; 0.1645 0.7491 0.1893; 0.9981 0.6643 0.4398; 0.1575 0.9126 0.4375; 0.9978 0.5005 0.6911; 0.1571 0.7510 0.6893; 0.9978 0.6641 0.9413; 0.1573 0.9079 0.9414; 0.3327 0.0002 0.1963; 0.5019 0.2504 0.1899; 0.3330 0.1772 0.4378; 0.5028 0.4193 0.4410; 0.3324 0.9906 0.6976; 0.5082 0.2469 0.6871; 0.3372 0.1794 0.9488; 0.4987 0.4210 0.9496; 0.3322 0.4996 0.1963; 0.5015 0.7477 0.1924; 0.3321 0.6684 0.4321; 0.5090 0.9131 0.4376; 0.3230 0.4968 0.6736; 0.5097 0.7486 0.6854; 0.3303 0.6658 0.9540; 0.5020 0.9074 0.9362; 0.6684 0.0009 0.1942; 0.8344 0.2516 0.1905; 0.6683 0.1665 0.4395; 0.8348 0.4145 0.4343; 0.6694 0.9993 0.6911; 0.8347 0.2502 0.6902; 0.6664 0.1765 0.9379; 0.8345 0.4164 0.9415; 0.6685 0.4998 0.1923; 0.8330 0.7503 0.1905; 0.6708 0.6649 0.4321; 0.8345 0.9167 0.4410; 0.6767 0.5047 0.6876; 0.8343 0.7514 0.6893; 0.6693 0.6643 0.9415; 0.8407 0.9132 0.9374"}}, "run_times": ["one phase's search with PET-MAD, and its r²SCAN+rVV10 relaxations in our DFT code, 2 runs (96 atoms): 143 to 190 s each on 8 vCPUs (AMD EPYC).", "r²SCAN+rVV10 relaxations and responses to fields and strains, for 1 phase, in our DFT code (96 atoms): 110 s on one H200.", "the phases relaxed again in r²SCAN, in our DFT code, with steps from PET-MAD (96 atoms): 92 s on 8 vCPUs (AMD EPYC).", "r²SCAN relaxations and responses to fields and strains, for 1 phase, in our DFT code (96 atoms): 72 s on one H200.", "the phases relaxed again in PBEsol, in our DFT code, with steps from PET-MAD (96 atoms): 46 s on 8 vCPUs (AMD EPYC).", "PBEsol relaxations and responses to fields and strains, for 1 phase, in our DFT code (96 atoms): 65 s on one H200.", "the phases relaxed again in LDA, in our DFT code, with steps from PET-MAD (96 atoms): 70 s on 8 vCPUs (AMD EPYC).", "LDA relaxations and responses to fields and strains, for 1 phase, in our DFT code (96 atoms): 62 s on one H200.", "HSE06 relaxations and responses to fields and strains, for 1 phase, in our DFT code (96 atoms): 202 s on one H200."]}